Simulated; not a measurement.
{"formula": "Mg3Mo2Al18", "space_group": "Fd-3m", "property": "surface energy and work function", "of": {"face": "(1 1 0)", "terminations": ["Mg2MoAl3 (out of Mg2MoAl4), with 3 Al at 1.37 Å beneath it as cut", "Al (out of Mg2MoAl4), with 3 Al at 1.36 Å beneath it as cut"]}, "method": {"name": "r²SCAN on a slab", "program": "dft", "known_error": "In our r²SCAN tests, work functions were 0.2 eV too low on average and up to 0.7 (37 faces of 16 crystals), and five elements' mean surface energies within 21% of measurement; compounds' are untested."}, "notes": ["The surface stress is rough: in our test on one face of a metal, it went from 0.8 to 1.9 N/m with the mesh and the thickness.", "The cut shares one plane's atoms unevenly between the two sides, and a face that ends in a whole plane can have very different values.", "The cut breaks 26.7 Al–Al (2.70 to 2.96 Å), 17.3 Mg–Al (3.10 to 3.20 Å), 6.7 Mo–Al (2.59 to 2.84 Å) and 1.3 Mg–Mg (3.15 Å) bonds per nm², for the two new faces together.", "The slab's two sides differ, so its energy and stress are their means, and any pair of numbers is in the order of the terminations.", "The slab is bare and stoichiometric. A learned potential (PET-OMat) chose its cut and starting positions, from which r²SCAN relaxed it, with its middle held. A reconstruction may have been missed, and no other thickness was tried."], "structure": {"origin_choice": 2, "cell": {"a": 14.565}, "sites": [["Mg", "8a", 0.125, 0.125, 0.125], ["Mg", "16c", 0, 0, 0], ["Mo", "16d", 0.5, 0.5, 0.5], ["Al", "48f", 0.4837, 0.125, 0.125], ["Al", "96g", 0.0588, 0.0588, 0.3238]], "relaxed_in": "r²SCAN", "starting_structure": "a calculated one from the Materials Project", "slab": {"atoms": 92, "thickness_A": 10.3, "surface_cell": {"a": 10.3, "b": 14.56, "gamma": 90.0}}}, "values": {"mean_surface_energy_J_per_m2": 1.25, "work_function_eV": [3.95, 4.74], "mean_tensile_surface_stress_averaged_over_directions_N_per_m": 1.7, "outer_atoms_move_out_from_slab_middle_A": [{"Mg": -0.23, "Al": {"least": -0.15, "greatest": 0.15}, "Mo": -0.21}, {"Al": 0.18}]}, "ground_state": {"method": "r²SCAN", "program": "dft", "energy_above_hull_meV_per_atom": 0, "magnetic_order": "none"}, "notes_on_the_results": {"notes": ["Another cut of this face gives 1.28 J/m², as the mean of its two sides.", "Another cut of this face gives 1.32 J/m²."]}, "run_times": {"this_property": ["The learned potential PET-OMat, first guess at the structure, which DFT may not use (46 atoms): 10 s on 4 vCPUs (AMD EPYC).", "The learned potential PET-OMat, screening and relaxations of candidate slabs, 4 runs: from 86 s (at most 112 atoms, 1 face) to 5.0 min (at most 200 atoms, 4 faces) on 16 vCPUs (AMD EPYC), summing to 10 min.", "r²SCAN relaxation in a fixed cell, 7 runs (92 atoms, cell with vacuum): from 46 s (16 k-points, 5 steps) to 2.2 min (12 k-points, 9 steps) on 16 vCPUs (AMD EPYC), summing to 9.9 min.", "r²SCAN single point, 10 runs: from 55 s to 2.0 min (both of those: 92 atoms, 36 k-points, cell with vacuum) on 16 vCPUs (AMD EPYC), summing to 14 min.", "Together these used 9.1 vCPU-hours.", "These runs were for 7 cuts of its faces together."]}}